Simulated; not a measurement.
{"property": "energy of a planar fault", "host": "ZnTe", "host_structure": "zinc-blende", "fault": "shifted antiphase boundary on (1 1 0)", "series": ["The shifted antiphase boundary on (1 1 0) in zinc-blende crystals", "Planar faults in zinc-blende ZnTe"], "definition": "The energy is the excess over the perfect crystal, for each unit of the fault's area. The two elements change places across the boundary, and one side is shifted by 1/4[1 -1 2], so that as built no like atoms bond. As it relaxed, its two sides moved 0.8 Å sideways from the ideal structure's.", "method": "r²SCAN, with plane waves and PAW, in a periodic cell of 56 atoms with no vacuum, and two boundaries in its 61 Å. The learned potential PET-MAD relaxed 4 shaken starts, and 4 in cells doubled in the plane. r²SCAN relaxed the ideal structure, the potential's lowest and a shake of the best, with the atoms and the cell's third vector free. No atom was added or removed. The plane waves faded out smoothly about a cutoff of 360 eV, with Gaussian smearing of 0.01 eV, and energies are taken to zero width. It was relaxed on 6×5×1 k-points, and its energy is on 11×8×1. The DFT code's search for lower electronic states ran on each final structure, and included magnetic ones. HSE06, PBEsol and LDA repeated it as single points on r²SCAN's structures, at 300, 300 and 300 eV. The structures were scaled by 0.992 for PBEsol and 0.981 for LDA, which brings the pure host to that functional's own volume. HSE06 took the coarser mesh, and its energies add r²SCAN's change from that to the finer one. TASK gave band edges alone. There is no spin–orbit coupling, and no vibration or temperature. Neighbours are listed out to 3.23 Å, or to 1.22 times the nearest one's distance if that is more.", "known_errors": "Boundaries of this sort haven't been checked against measurements. Cells half as long again moved 14 faults' energies by 1.2 mJ/m² (0.5%) on average, and at most by 9 (2.5%). A search with about three times the starts changed none of 19 boundaries drawn at random.", "fault_energy_mJ_per_m2": {"r2SCAN": 367, "HSE06": 363, "PBEsol": 372, "LDA": 417}, "agreement": "The methods agree on the sign. They span 54, or 14% of their mean size.", "band_edges": {"about": "These are one-electron levels of the repeated cell, with no exciton. Each shift is from the perfect crystal's edge, aligned by the atoms' potentials midway between faults, and a narrowing over the gap means that the bands overlap. r²SCAN looked for the edges at the crystal's valleys and along lines of the plane's zone, and the other functionals took its best k-points, which are in the cell's first two reciprocal vectors. A share is a level's within 4 Å of a fault's middle, where 29% of the atoms lie. A level that the fault binds weakly or repels depends on the faults' spacing. A shift away from the gap comes from the repetition, and a lone fault has none. Against 12 measured falls of an exciton's energy at stacking faults, HSE06's narrowing had a median error of 23% (0.03 eV). It was within 15% for six of seven faults in 4H-SiC and 78% too large for the (4,1) fault, and 31 to 52% too small in GaN, ZnO and GaAs. Other boundaries' levels weren't checked. Cells half as long again moved five narrowings by 0.02 eV (14%) on average, and more than doubled 3C-SiC's, which is polar.", "HSE06": {"perfect_gap_eV": 2.238, "narrowing_eV": 0.044, "last_filled_level": {"shift_eV": 0.075, "share_near_a_fault": 0.79, "k_in_the_plane": [0.0, 0.0]}, "first_empty_level": {"shift_eV": 0.031, "share_near_a_fault": 0.24, "k_in_the_plane": [0.0, 0.0]}}, "r2SCAN": {"perfect_gap_eV": 1.797, "narrowing_eV": 0.032, "last_filled_level": {"shift_eV": 0.066, "share_near_a_fault": 0.76, "k_in_the_plane": [0.0, 0.0]}, "first_empty_level": {"shift_eV": 0.034, "share_near_a_fault": 0.24, "k_in_the_plane": [0.0, 0.0]}}, "TASK": {"perfect_gap_eV": 2.664, "narrowing_eV": 0.086, "last_filled_level": {"shift_eV": 0.078, "share_near_a_fault": 0.79, "k_in_the_plane": [0.0, 0.0]}, "first_empty_level": {"shift_eV": -0.008, "share_near_a_fault": 0.88, "k_in_the_plane": [0.0, 0.5]}}, "agreement_on_the_narrowing": "The methods agree on the sign. They span 0.054, or 100% of their mean size."}, "at_the_fault_r2SCAN": {"energy_for_each_cell_of_the_plane_meV": 606.3, "area_of_that_cell_ang2": 26.43, "on_the_coarser_mesh_mJ_per_m2": 368, "expansion_along_the_normal_ang": 0.322, "nearest_inequivalent_atoms": [{"element": "Te", "height_ang": -3.44, "neighbours_ang": "1 Zn at 2.605, 2 Zn at 2.632, 1 Zn at 2.644", "bader_charge_e": -0.59}, {"element": "Zn", "height_ang": -3.39, "neighbours_ang": "2 Te at 2.632, 1 Te at 2.650, 1 Te at 2.657", "bader_charge_e": 0.61}, {"element": "Zn", "height_ang": -1.47, "neighbours_ang": "1 Te at 2.605, 2 Te at 2.630, 1 Te at 2.831", "bader_charge_e": 0.61}, {"element": "Te", "height_ang": -1.16, "neighbours_ang": "2 Zn at 2.630, 1 Zn at 2.650, 1 Zn at 2.831", "bader_charge_e": -0.64}]}, "starts_on_the_coarser_mesh_r2SCAN": [{"start": "the ideal structure", "atoms": 56, "energy_mJ_per_m2": 368, "sideways_move_from_the_ideal_ang": 0.78, "ended": "as the one given"}, {"start": "the potential's lowest", "atoms": 56, "energy_mJ_per_m2": 368, "sideways_move_from_the_ideal_ang": 0.79}, {"start": "a shake of the best", "atoms": 56, "energy_mJ_per_m2": 368, "sideways_move_from_the_ideal_ang": 0.78}], "perfect_crystal_r2SCAN": {"space_group": "F-43m (216)", "unstrained_cell_to_which_the_indices_refer": {"a_ang": 6.114, "b_ang": 6.114, "c_ang": 6.114, "alpha": 90.0, "beta": 90.0, "gamma": 90.0}, "bulk_modulus_at_fixed_shape_and_sites_GPa": 50, "unstrained_gap_eV": 1.8, "atoms": [{"element": "Zn", "neighbours_ang": "4 Te at 2.648", "bader_charge_e": 0.61}, {"element": "Te", "neighbours_ang": "4 Zn at 2.648", "bader_charge_e": -0.61}]}, "structure_r2SCAN": {"space_group": "Pnma (62)", "cell_ang": [[4.323, 0.0, 0.0], [0.0, 6.114, 0.0], [0.0, 0.0, 61.172]], "atoms_ang": ["Zn 2.162 3.446 0.756", "Te 0.000 4.975 0.762", "Zn 0.000 0.388 2.926", "Te 2.162 1.917 2.917", "Zn 2.162 3.447 5.076", "Te 0.000 4.975 5.089", "Zn 0.000 0.387 7.256", "Te 2.162 1.917 7.235", "Zn 2.162 3.450 9.387", "Te 0.000 4.977 9.424", "Zn 0.000 0.408 11.585", "Te 2.162 1.908 11.535", "Zn 2.162 3.612 13.505", "Te 0.000 5.079 13.808", "Te 2.162 2.564 16.134", "Zn 0.000 4.031 16.438", "Te 0.000 -0.379 18.408", "Zn 2.162 1.121 18.357", "Te 2.162 2.666 20.519", "Zn 0.000 4.193 20.556", "Te 0.000 -0.388 22.707", "Zn 2.162 1.141 22.686", "Te 2.162 2.668 24.854", "Zn 0.000 4.196 24.867", "Te 0.000 -0.389 27.026", "Zn 2.162 1.140 27.017", "Te 2.162 2.668 29.180", "Zn 0.000 4.197 29.187", "Te 0.000 -0.389 31.348", "Zn 2.162 1.139 31.342", "Te 2.162 2.669 33.503", "Zn 0.000 4.197 33.512", "Te 0.000 -0.389 35.675", "Zn 2.162 1.139 35.662", "Te 2.162 2.669 37.821", "Zn 0.000 4.198 37.842", "Te 0.000 -0.391 40.009", "Zn 2.162 1.136 39.972", "Te 2.162 2.678 42.121", "Zn 0.000 4.178 42.171", "Te 0.000 -0.493 44.394", "Zn 2.162 0.974 44.091", "Zn 0.000 0.555 47.024", "Te 2.162 2.022 46.720", "Zn 2.162 3.465 48.943", "Te 0.000 4.965 48.994", "Zn 0.000 0.392 51.142", "Te 2.162 1.920 51.105", "Zn 2.162 3.444 53.272", "Te 0.000 4.974 53.293", "Zn 0.000 0.389 55.453", "Te 2.162 1.918 55.440", "Zn 2.162 3.446 57.603", "Te 0.000 4.974 57.611", "Zn 0.000 0.389 59.773", "Te 2.162 1.918 59.766"]}, "run_times": ["r²SCAN relaxation of the perfect crystal, in the DFT code (2 atoms): 9 s on 8 vCPUs (AMD EPYC).", "a search of a boundary's structures on the learned potential PET-MAD (56 atoms): 62 s on 16 vCPUs (AMD EPYC).", "r²SCAN relaxation of a fault, with single points of it and of the perfect crystal, in the DFT code (56 atoms): 3,128 s on 16 vCPUs (Intel Xeon).", "HSE06 single points on r²SCAN's structures, in the DFT code (56 atoms): 1,933 s on 16 vCPUs (AMD EPYC 9755).", "PBEsol search for the perfect crystal's volume, in the DFT code (2 atoms): 5 s on 8 vCPUs (AMD EPYC).", "PBEsol single points on r²SCAN's structures, in the DFT code (56 atoms): 158 s on 16 vCPUs (Intel Xeon 6975P-C).", "LDA search for the perfect crystal's volume, in the DFT code (2 atoms): 3 s on 8 vCPUs (AMD EPYC).", "LDA single points on r²SCAN's structures, in the DFT code (56 atoms): 294 s on 16 vCPUs (Intel Xeon).", "TASK single points on r²SCAN's structures, in the DFT code (56 atoms): 402 s on 32 vCPUs (AMD EPYC 9755)."]}